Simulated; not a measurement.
{"formula": "K5LiO2S", "space_group": "P4/mmm", "property": "spin–orbit splittings at the band edges", "method": {"name": "r²SCAN with spin–orbit coupling", "program": "dft", "known_error": "In our tests on 11 semiconductors with no atom heavier than tellurium, r²SCAN's split-off energies were typically 5% under the measured ones (in Carrier and Wei, arXiv:cond-mat/0403409), while its gaps are usually too narrow, and its spin splittings have had only one test against measurement (Sakano et al., arXiv:1205.3005)."}, "notes": ["The bands, and so the gap, were made self-consistent with spin–orbit coupling, with no atom moved.", "The crystal has an inversion, which with time reversal keeps every level twofold, so no band's spins are split.", "The remaining notes are on the crystal's structure and ground state.", "The gap in r²SCAN+rVV10 is typically 20 to 30% too narrow, by our tests."], "values": {"r²SCAN_gap_without_the_coupling_eV": 1.64, "r²SCAN_gap_with_the_coupling_eV": 1.63, "valence_top_at": "Z", "conduction_bottom_at": "Γ", "valence_spin_splitting_meV": 0, "valence_spin_splitting_coefficient_α_eV_Å": 0, "conduction_spin_splitting_meV": 0, "conduction_spin_splitting_coefficient_α_eV_Å": 0}, "structure": {"cell": {"a": 5.103, "c": 8.929}, "sites": [["K", "1a", 0, 0, 0], ["K", "4i", 0, 0.5, 0.2403], ["Li", "1b", 0, 0, 0.5], ["O", "2g", 0, 0, 0.3024], ["S", "1c", 0.5, 0.5, 0]], "relaxed_in": "r²SCAN+rVV10", "starting_structure": "a calculated one, made by putting other elements into a structure from the Materials Project or the Crystallography Open Database and relaxing it with the learned potential PET-OMat"}, "ground_state": {"method": "r²SCAN+rVV10", "program": "dft", "energy_above_hull_meV_per_atom": 39, "magnetic_order": "none"}, "notes_on_the_results": {"notes": ["Without the coupling, neither edge is a threefold level that lies clear of the other bands, so no split-off energy is given."]}, "run_times": {"this_property": ["r²SCAN single point, 2 runs (9 atoms): 10 s (75 k-points) and 12 s (150 k-points) on 4 vCPUs (Intel Xeon).", "r²SCAN single point with band energies, 2 runs (9 atoms, 75 k-points): 11 s (bands at 12 k-points) and 18 s (bands at 46 k-points) on 4 vCPUs (Intel Xeon).", "r²SCAN+SOC single point with band energies (9 atoms, 75 k-points, with a search for the band edges over many further k-points): 7 s on 16 vCPUs (Intel Xeon).", "Together these used 5.3 vCPU-minutes."]}}